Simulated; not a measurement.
{"what": "the O 1s and Hf 4f XPS lines at a defect", "defect": "interstitial O", "place": "4.3 Å from the electrode's outer plane at interface 1, in the amorphous HfO₂", "stack": "amorphous HfO₂ between TiN(001) electrodes with 5.2 more O per nm²", "series": ["XPS lines: Interstitial O, in a stack of amorphous HfO₂ between TiN(001) electrodes with 5.2 more O per nm², by its depth"], "model": "The clean cell has 301 atoms and an area of 116 Å², with sides of 10.8 and 10.8 Å. It repeats the electrode and the oxide with no vacuum, so it's a shorted capacitor with two interfaces, whose outer planes of metal are 20.0 Å apart. The electrode is 5 atomic planes of rock-salt TiN(001). It has r²SCAN's lattice. The oxide has 6 O atoms beyond its formula for each interface. So thin a glass lies partly in layers along the electrodes. In r²SCAN this glass's bands lie about 0.3 eV higher in its middle than near its faces, which a charged defect feels. The learned potential PET-MAD melted the oxide and cooled it over 19 ps to its bulk's density, with springs that kept the electrode whole and the layers from mixing. r²SCAN took the lowest of 3 such stacks, tried 14 local disturbances on it (none of the last round lowered it by over 0.06 eV), and relaxed its atoms and period. It is one model, and a real interface has many structures. A barrier comes from a straight line through the oxide's inner potentials, extended towards the metal, though in a glass they can bend. ", "method": "XPS binding energies by ΔSCF in VASP 6.6.1, with plane waves to 420 eV and PAW potentials, in the meta-GGA r²SCAN, the meta-GGA LAK and the GGA PBEsol, each self-consistent. A binding energy is the total energy with one core electron taken from one atom, less the ground state's, with the atoms held. The valence electrons relax about the hole. The hole is spherical and has no spin, and the other core electrons are frozen, so there are no multiplets, spin–orbit splittings, satellites or widths. The structures were relaxed beforehand in our DFT code's r²SCAN. The runs have the one k-point (¼, ¼, 0), 0.2 eV of Gaussian smearing and no spin. The electron goes to the Fermi level, so the cell stays neutral. The hole's periodic images are removed by this study's own model of a Gaussian charge between grounded plates, with the oxide's calculated optical permittivity. The metal's electrons screen the hole, partly on its own atom, whose gain is counted in the bands within about 1 eV of the Fermi level. Holes are made only in the metal and within about 5.5 Å of it, since in so small a cell a further one and its images can pull the oxide's conduction band down to the Fermi level. The defect has the lowest form that a search found near its site, from starts that were built by rule or proposed by learned potentials. It's named as it was built, and its bonds show what it became. Only a few of the added and near atoms have a hole. Most near ones were picked for a bond to an added atom or for the largest change of their potential in our DFT code, so they aren't typical. The Fermi level sets its charge. Its own images are removed by that model too, with the static permittivity and a charge that is fitted to the far atoms' levels. The PAW files are Hf_sv_GW, N, O and Ti_sv. Where mixing didn't settle, a run went on by direct minimisation, and any error from FEXCP is that first try's.", "known_errors": "Against measurements, this study's HSE06 values (r²SCAN's at metals) were off on average by 0.32 eV (28.4%) in 55 shifts of atoms at interfaces or defects (with the right sign in 50 of the 51 of 0.3 eV or more), 0.33 eV (12.1%) in 16 shifts between layers (with the right sign in 16 of the 16 of 0.3 eV or more) and 0.42 eV (42% of a typical shift of 1 eV) in 38 lines counted from another element's or from a metal's Fermi level. Our marks are 25% with nine right signs in ten for each of the first two groups, and 0.5 eV for the third. By those, the first misses. Without GeO₂'s values, whose miss led us to change Ge's PAW file, the first group was 0.29 eV (26.6%) off, and the first misses. 49 more measured values have no calculated one. A measured peak's assignment to a bonding is itself often inferred, and some were measured on another shell, as Ga's and Ge's 3d. Of the shifts in the first two groups, O's 12 were 0.50 eV (32.1%) off. As a test of the frozen core, HSE06's shifts between gas molecules were set against all-electron ΔSCF in PySCF: O 1s was, on average over 15 shifts, 0.02 eV (1%) off; Hf 4f was, on average over 3 shifts, 0.29 eV (21%) too large. The oxide's binding energies include this model's interface dipole, and are probably too high: against 18 measurements, such stacks' barriers for electrons in our DFT code's HSE06 were 0.8 eV off on average (25%) with oxidised interfaces and 1.3 eV (42%) with stoichiometric ones, mostly too low. In r²SCAN, in two stacks on Ru, a 4 × 4 mesh of k-points lowered the metal's line by 0.12 to 0.13 eV, which can be most of a metal atom's shift, and six of the oxide's by up to 0.06 eV (6% of a shift of 1 eV). In four stacks, twice the area moved eight of the oxide's lines by −0.07 to +0.12 eV. It raised most those whose hole draws part of an electron into the oxide, as happens where the barrier is low. ", "notes": ["With the defect, O149 lies 1.6 Å from its own site in the clean stack; 8 bonds beyond the defect's own atoms have formed or broken, so the changes include a rearrangement of the stack.", "In r²SCAN this glass's bands lie about 0.3 eV higher in its middle than near its faces, which a charged defect feels. "], "conventions": "A shift is positive where the binding energy is higher, and counts from a layer's mean line in the clean stack: O 1s and Hf 4f from that of the amorphous HfO₂. A mean line is that of the layer's regular inner atoms, with their mean initial state and the mean screening of up to three of them. In the oxide they are those 3 to 5.5 Å from the metal, which screens them more than it would a thick film, and so unevenly that this zero is uncertain by a few tenths of an eV. A shift's initial-state part is that of the core's Kohn–Sham level in the ground state, and its final-state part is the rest, which comes from how the hole is screened. Each binding energy is calculated as a difference from the same line in a gas, and put on an absolute scale by the measured O 1s at 539.9 eV in H₂O (as given in Huang, J. Chem. Theory Comput., 20, 7990, 2024). A shift uses no measured value. Bader charges are our DFT code's, in r²SCAN, without the hole. Atoms keep their numbers in the clean stack. A depth counts from the plane that divides two layers, which an interface's own atoms can lie on either side of. Added atoms follow the last. A change is an atom's binding energy with the defect, less its own in the clean stack. Places in Å count from the defect's centre, with z across the layers.", "mean_lines_of_the_clean_stack": [{"line": "Hf 4f", "layer": "amorphous HfO₂", "inner_atoms": 15, "of_which_a_hole_counts_in_the_mean": 3, "shift_eV": "the zero", "Hf 4f binding energy from the Fermi level, less that of gaseous HfF₄ from the vacuum, eV": {"r²SCAN": -8.79, "LAK": -8.65, "PBEsol": -8.79}, "standard_deviation_of_their_initial_state_shifts_in_PBEsol_eV": 0.24, "part of the line that is screening by the other layers, in the continuum model, eV": -0.33}, {"line": "O 1s", "layer": "amorphous HfO₂", "inner_atoms": 31, "of_which_a_hole_counts_in_the_mean": 3, "shift_eV": "the zero", "O 1s binding energy from the Fermi level, eV": {"r²SCAN": 530.04, "LAK": 530.01, "PBEsol": 530.18}, "standard_deviation_of_their_initial_state_shifts_in_PBEsol_eV": 0.27, "part of the line that is screening by the other layers, in the continuum model, eV": -0.31}], "the_same_atoms_in_the_clean_stack": [{"atom": "Hf266", "place": "3.5 Å into the amorphous HfO₂ from the electrode's outer plane at interface 1", "bonds_angstrom": {"O149": 1.994, "O209": 2.004, "O283": 2.046, "O294": 2.07, "O291": 2.09}, "bader_charge": 2.69, "Hf 4f shift, eV": {"r²SCAN": 0.03, "LAK": 0.02, "PBEsol": 0.04}, "parts_of_PBEsol's_shift_eV": {"initial_state": 0.04, "final_state": 0.0}, "Hf 4f binding energy from the Fermi level, less that of gaseous HfF₄ from the vacuum, eV": {"r²SCAN": -8.76, "LAK": -8.63, "PBEsol": -8.75}, "its_gain_of_electrons_with_the_hole_in_r²SCAN": 0.21}, {"atom": "Hf176", "place": "3.8 Å into the amorphous HfO₂ from the electrode's outer plane at interface 1", "bonds_angstrom": {"O252": 1.954, "O132": 2.003, "O216": 2.048, "O149": 2.064, "O219": 2.195}, "bader_charge": 2.69, "Hf 4f shift, eV": {"r²SCAN": -0.07, "LAK": -0.09, "PBEsol": -0.04}, "parts_of_PBEsol's_shift_eV": {"initial_state": -0.08, "final_state": 0.04}, "Hf 4f binding energy from the Fermi level, less that of gaseous HfF₄ from the vacuum, eV": {"r²SCAN": -8.85, "LAK": -8.73, "PBEsol": -8.83}, "its_gain_of_electrons_with_the_hole_in_r²SCAN": 0.12}, {"atom": "O149", "place": "4.3 Å into the amorphous HfO₂ from the electrode's outer plane at interface 1", "bonds_angstrom": {"Hf266": 1.994, "Hf176": 2.064, "Hf154": 2.454}, "bond_angles_degrees": [113, 122, 122], "bader_charge": -1.35, "O 1s shift, eV": {"r²SCAN": 0.44, "LAK": 0.51, "PBEsol": 0.38}, "parts_of_PBEsol's_shift_eV": {"initial_state": 0.43, "final_state": -0.05}, "O 1s binding energy from the Fermi level, eV": {"r²SCAN": 530.48, "LAK": 530.52, "PBEsol": 530.56}, "its_gain_of_electrons_with_the_hole_in_r²SCAN": 0.0}], "with_the_defect": [{"place": "4.3 Å into the amorphous HfO₂ from the electrode's outer plane at interface 1", "new_bonds_angstrom": {"O149–Hf160": 2.05, "Hf160–O252": 2.22, "Hf176–O302": 1.95, "Hf266–O302": 1.88, "Hf267–O292": 2.18, "Hf280–O292": 2.08}, "broken_bonds_angstrom": {"O149–Hf266": 3.58, "Hf160–O230": 3.36, "Hf160–O275": 3.59, "Hf211–O253": 3.02}, "atoms_with_a_hole": [{"atom": "O302", "which": "added", "place": "4.3 Å into the amorphous HfO₂ from the electrode's outer plane at interface 1", "bonds_angstrom": {"Hf266": 1.879, "Hf176": 1.946}, "bond_angles_degrees": [137], "bader_charge": -1.23, "O 1s shift, eV": {"r²SCAN": -0.49, "LAK": -0.48, "PBEsol": -0.47}, "parts_of_PBEsol's_shift_eV": {"initial_state": -0.45, "final_state": -0.02}, "O 1s binding energy from the Fermi level, eV": {"r²SCAN": 529.54, "LAK": 529.54, "PBEsol": 529.71}, "its_gain_of_electrons_with_the_hole_in_r²SCAN": 0.0}, {"atom": "Hf266", "which": "bonded to the added O", "place": "3.4 Å into the amorphous HfO₂ from the electrode's outer plane at interface 1", "bonds_angstrom": {"O302": 1.879, "O283": 1.985, "O209": 2.026, "O291": 2.085, "O294": 2.145}, "bader_charge": 2.66, "Hf 4f shift, eV": {"r²SCAN": -0.63, "LAK": -0.65, "PBEsol": -0.56}, "parts_of_PBEsol's_shift_eV": {"initial_state": -0.68, "final_state": 0.12}, "Hf 4f binding energy from the Fermi level, less that of gaseous HfF₄ from the vacuum, eV": {"r²SCAN": -9.41, "LAK": -9.3, "PBEsol": -9.35}, "its_gain_of_electrons_with_the_hole_in_r²SCAN": 0.04, "change_eV": {"r²SCAN": -0.66, "LAK": -0.68, "PBEsol": -0.61}, "parts_of_PBEsol's_change_eV": {"initial_state": -0.71, "final_state": 0.1}}, {"atom": "Hf176", "which": "bonded to the added O", "place": "3.9 Å into the amorphous HfO₂ from the electrode's outer plane at interface 1", "bonds_angstrom": {"O302": 1.946, "O132": 2.028, "O216": 2.112, "O219": 2.144, "O149": 2.179, "O252": 2.202}, "bader_charge": 2.73, "Hf 4f shift, eV": {"r²SCAN": -0.26, "LAK": -0.28, "PBEsol": -0.24}, "parts_of_PBEsol's_shift_eV": {"initial_state": -0.29, "final_state": 0.05}, "Hf 4f binding energy from the Fermi level, less that of gaseous HfF₄ from the vacuum, eV": {"r²SCAN": -9.05, "LAK": -8.92, "PBEsol": -9.03}, "its_gain_of_electrons_with_the_hole_in_r²SCAN": 0.06, "change_eV": {"r²SCAN": -0.19, "LAK": -0.19, "PBEsol": -0.2}, "parts_of_PBEsol's_change_eV": {"initial_state": -0.22, "final_state": 0.02}}, {"atom": "O149", "which": "2.5 Å from the defect's centre", "place": "4.4 Å into the amorphous HfO₂ from the electrode's outer plane at interface 1", "bonds_angstrom": {"Hf154": 2.044, "Hf160": 2.054, "Hf176": 2.179}, "bond_angles_degrees": [105, 107, 142], "bader_charge": -1.33, "O 1s shift, eV": {"r²SCAN": -0.34, "LAK": -0.35, "PBEsol": -0.32}, "parts_of_PBEsol's_shift_eV": {"initial_state": -0.32, "final_state": 0.0}, "O 1s binding energy from the Fermi level, eV": {"r²SCAN": 529.7, "LAK": 529.66, "PBEsol": 529.87}, "its_gain_of_electrons_with_the_hole_in_r²SCAN": 0.0, "change_eV": {"r²SCAN": -0.78, "LAK": -0.86, "PBEsol": -0.7}, "parts_of_PBEsol's_change_eV": {"initial_state": -0.76, "final_state": 0.06}}], "near_atoms_angstrom": {"O302": [0.0, 0.0, 0.0], "Hf266": [1.6, -0.36, -0.92], "Hf176": [-1.68, 0.92, -0.36], "O149": [-0.27, 2.52, 0.08], "O268": [-0.49, -2.75, -0.17], "O170": [-0.23, 0.23, 2.89], "O216": [-2.75, -0.9, -0.45], "O291": [0.76, -1.52, -2.43], "O132": [-1.71, 0.58, -2.36], "O283": [2.09, -2.18, -0.29], "O209": [3.08, 0.41, 0.24], "O219": [-2.76, 0.73, 1.48], "O277": [2.33, -1.03, 2.32], "O294": [2.36, 1.14, -2.24], "Hf154": [1.13, 3.12, 1.45], "Hf147": [0.62, -1.65, 3.29], "O165": [-1.05, -2.51, 2.56]}, "PBEsol's initial-state changes of the near atoms' lines, with no hole, eV": {"Hf266 4f": -0.71, "Hf176 4f": -0.22, "O149 1s": -0.76, "O268 1s": -0.34, "O170 1s": -0.13, "O216 1s": -0.21, "O291 1s": -0.13, "O132 1s": -0.05, "O283 1s": -0.19, "O209 1s": -0.13, "O219 1s": 0.03, "O277 1s": -0.06, "O294 1s": -0.09, "Hf154 4f": -0.11, "Hf147 4f": -0.15, "O165 1s": -0.31}}], "agreement_of_the_functionals_on_the_changes": {"margin": 0.1, "all methods": {"on_each_atom's_sign": {"agree": 3, "disagree": 0}, "on_each_pair's_order": {"agree": 2, "disagree": 0, "too_close_to_tell": 1}}, "LAK against r²SCAN": {"on_each_atom's_sign": {"agree": 3, "disagree": 0}, "on_each_pair's_order": {"agree": 3, "disagree": 0}, "mean_difference": -0.0333, "mean_absolute_difference_as_percent_of_the_mean_size": 6.1, "mean_absolute_difference_in_changes_between_atoms_as_percent_of_their_mean_size": 13.6}, "PBEsol against r²SCAN": {"on_each_atom's_sign": {"agree": 3, "disagree": 0}, "on_each_pair's_order": {"agree": 2, "disagree": 0, "too_close_to_tell": 1}, "mean_difference": 0.04, "mean_absolute_difference_as_percent_of_the_mean_size": 8.6, "mean_absolute_difference_in_changes_between_atoms_as_percent_of_their_mean_size": 15.3}}, "median minutes for one hole on 32 CPUs, with each functional starting from the last one's orbitals": {"PBEsol": 14.1, "r²SCAN": 11.1, "LAK": 9.4}, "run_times": ["single points of the ground state in VASP, in PBEsol, then r²SCAN, then LAK, 2 runs (301 to 302 atoms): 2,622 to 3,814 s each on 32 vCPUs (AMD EPYC, Intel Xeon).", "single points with a core hole in VASP, in PBEsol, then r²SCAN, then LAK, 13 runs (301 to 302 atoms): 1,481 to 3,102 s each on 32 vCPUs (AMD EPYC, Intel Xeon)."]}